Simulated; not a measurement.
{"formula": "HoNi2Si2", "space_group": "I4/mmm", "property": "orbital make-up of the electronic states", "method": {"name": "r²SCAN, with Löwdin's projections of the states", "program": "our DFT code", "known_error": "In our tests on 61 crystals, our DFT code and VASP agreed within 0.05 eV on a centre and 1 point on a share nine times in ten, but another choice of orbitals often changes a share by 10 to 60% of itself, and typically moves a centre by 0.1 eV, or by 0.3 for an early metal's d and 0.7 for a metal's p."}, "notes": ["Our DFT code projects the states on free atoms' orbitals, made orthogonal by Löwdin's method, and our own script averages over energy, so counts and shares are approximate.", "A shell's centre is the mean energy of the middle 80% of its filled states, over all its element's atoms, and its marks are the means around their 10% and 90% points. Its count includes its share of the bonds, so a formally empty shell has one too.", "Energies are from the Fermi level, and states are counted down to −12 eV, or −17 for Ho 5d and Si 3p. A shell may have gaps between its marks, so its centre is a mean and needn't be a level. Weight in a distant band can pull a mark far out, and the centre too.", "Densities of states are of both spins, and are converged to about 5%, except beside narrow peaks and in dips. Those at the Fermi level are averaged over about 0.1 eV, so beside a steep edge they take in its tail.", "The rest of the states lies in shells that aren't named, such as most elements' outer s, or in no orbital, as between the atoms. Most metals' empty p shells aren't projected on, so their neighbours' counts and shares take in part of that weight.", "The d shell of Ho is wide enough to take in part of the neighbours' states, so its weight in the filled states and at the Fermi level can be too high.", "The remaining notes are on the crystal's structure and ground state.", "Ho is calculated as trivalent, with its 4f electrons held in the core, so their moment and levels are left out. Its PAW file is pslibrary's, regenerated with an added f projector that was set by agreement with VASP."], "structure": {"cell": {"a": 3.929, "c": 9.461}, "sites": [["Ho", "2a", 0, 0, 0], ["Ni", "4d", 0, 0.5, 0.25], ["Si", "4e", 0, 0, 0.3728]], "relaxed_in": "r²SCAN", "starting_structure": "a calculated one from the Materials Project"}, "values": {"filled_shells": {"Ho 5d": {"electrons_per_atom": 2.3, "centre_eV": -3.01, "lower_mark_eV": -8.4, "upper_mark_eV": -0.4}, "Ni 3d": {"electrons_per_atom": 8.9, "centre_eV": -2.38, "lower_mark_eV": -3.9, "upper_mark_eV": -0.9}, "Si 3p": {"electrons_per_atom": 3.1, "centre_eV": -3.73, "lower_mark_eV": -6.6, "upper_mark_eV": -1.0}}, "states_at_the_fermi_level_per_eV_per_atom": 0.6, "mean_states_per_eV_per_atom_in_ranges_from_the_fermi_level": {"−1.5 to 0 eV": 0.67, "−0.3 to 0 eV": 0.7, "0 to 0.3 eV": 0.47, "0 to 1.5 eV": 0.32}, "shares_at_the_fermi_level_percent": {"Ni 3d": 49, "Ho 5d": 22, "Si 3p": 21, "the rest": 8}, "states_at_the_fermi_level_per_eV_per_atom_of_its_element": {"Ho 5d": 0.66, "Ni 3d": 0.73, "Si 3p": 0.32}}, "ground_state": {"method": "r²SCAN", "program": "our DFT code", "energy_above_hull_meV_per_atom": 0, "magnetic_order_without_4f_moments": "none"}, "notes_on_the_results": {"notes": ["Within 1.5 eV of the Fermi level the density of states, per eV and atom and averaged over about 0.1 eV, is highest (0.96) at −0.40 eV. It stays above half of that from −0.78 to +0.13 eV. Within 1.5 eV of the Fermi level it is lowest (0.16) at the upper end of that range."]}, "run_times": {"this_property": ["Our DFT code, r²SCAN single point with density of states (5 atoms, 10×10×10 k-mesh, 18×18×18 k-mesh for the density of states): 27 s on 4 vCPUs (AMD EPYC)."]}}